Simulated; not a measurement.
{"formula": "AgSCN", "space_group": "Pnnm", "property": "elastic stiffness", "method": {"name": "r²SCAN, from the stresses under strains of about 1% with the atoms relaxed, at 0 K", "program": "dft", "known_error": "In our tests of r²SCAN on semiconductors and insulators without moments, the bulk modulus was typically 6% from the measured one (167 crystals), and the shear modulus 4%, mostly too high (57)."}, "notes": ["The constants are the independent ones, in Voigt's notation, with x along a and y in the plane of a and b.", "The first three moduli are a polycrystal's, as Hill's means of Reuss's and Voigt's bounds, and they give the sound speeds and the Debye temperature. The hydrostatic bulk modulus is a single crystal's, in the limit of zero pressure. The minimum conductivity is Cahill's estimate of what vibrations alone would carry in the same solid fully disordered, at high temperature, and isn't the crystal's.", "An elastically stable crystal can still have unstable vibrations.", "The remaining notes are on the crystal's structure and ground state.", "r²SCAN puts Cu's and Ag's filled d levels too high, so such a compound's gap is typically 0.6 to 1.1 eV too narrow, and can close."], "values": {"bulk_modulus_GPa": 18.6, "shear_modulus_GPa": 6.3, "young_modulus_GPa": 17.1, "poisson_ratio": 0.35, "elastically_stable": true, "elastic_constants_GPa": {"C11": 34.4, "C12": 14.1, "C13": 14.2, "C22": 43.4, "C23": 13.8, "C33": 18.2, "C44": 3.1, "C55": 4.9, "C66": 10.2}, "density_g_per_cm3": 3.41, "hydrostatic_bulk_modulus_GPa": 17.1, "bulk_modulus_bounds_GPa": [17.1, 20.0], "shear_modulus_bounds_GPa": [5.5, 7.2], "universal_anisotropy_index": 1.8, "bulk_over_shear_modulus": 2.93, "young_moduli_along_x_y_z_GPa": [23.0, 32.5, 10.6], "linear_compressibilities_along_x_y_z_per_TPa": [8.5, 6.48, 43.4], "longitudinal_sound_speed_km_per_s": 2.82, "transverse_sound_speed_km_per_s": 1.36, "mean_sound_speed_km_per_s": 1.53, "debye_temperature_K": 168, "minimum_lattice_thermal_conductivity_W_per_m_K": 0.42}, "measured": ["Measured on AgSCN (C2/c): density 4 g/cm³.", "Measured on AgSCN (C2/c): density 3.746 g/cm³."], "structure": {"cell": {"a": 6.939, "b": 11.259, "c": 4.143}, "sites": [["Ag", "4g", 0.1681, 0.1443, 0], ["C", "4g", 0.3461, 0.8719, 0], ["N", "4g", 0.2492, 0.9567, 0], ["S", "4g", 0.4777, 0.7498, 0]], "relaxed_in": "r²SCAN", "starting_structure": "a calculated one from the Materials Project"}, "ground_state": {"method": "r²SCAN", "program": "dft", "energy_above_hull_meV_per_atom": 276, "magnetic_order": "none"}, "notes_on_the_results": {"notes": ["The remaining notes are on the crystal's structure and ground state.", "Another structure of this formula, a measured one (COD 8100412) in space group C2/c, lies 7 meV per atom below the crystal."]}, "run_times": {"this_property": ["r²SCAN relaxation in a fixed cell for the elastic constants, 7 runs (16 atoms, 60 k-points): from 18 s (5 steps) to 2.5 min (7 steps) on 4 vCPUs, summing to 5.5 min."]}}